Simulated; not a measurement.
{"compound": "Co(C10H16BN4)2", "formula": "C20H32B2CoN8", "g_per_mol": 465.1, "ligands_with_charges_guessed_from_their_bond_lengths": {"C10H16BN4": "Cc1cc(C)n([BH2-]n2nc(C)cc2C)n1, bound by 2 N"}, "crystal": "The start is a measured structure (at 100 K, Hossaini Sadr et al., 2011, doi:10.1107/S1600536811020976; COD 2230569). As it's used here, it's in P2_1/c and is made of molecules, with 4 C20H32B2CoN8 in a primitive cell.", "method": "Plane-wave PAW DFT in VASP 6.6.1, at 520 eV, without spin–orbit coupling. rev-vdW-DF2 relaxed the crystal, with its cell and in its starting symmetry unless a mode at Γ proved clearly unstable, and the free molecule. r²SCAN-D4, r²SCAN+rVV10 and, in all but the dearest crystals, PBE0-D4 are single points on those structures. The compound is taken to stay this crystal and to evaporate whole: melting, other crystal forms, the loss of a ligand and decomposition weren't calculated, so a value doesn't show that it can be sublimed. Each molecule is in a cube that keeps it over 9 Å from its images, with a dipole correction. The crystal's k-mesh is 2×2×1 for its energies, in a primitive cell of 8.3×13.8×19.6 Å, and repeats over at least 10.5 Å for its relaxation. PBE0's exact exchange is cut off at 7 Å in both phases. No larger or smaller molecule was tried in the vapour. Its vibrations weren't calculated, so it has no vapour pressure, and the crystal's stability is untested.", "known_errors": ["In a check against measurements, rev-vdW-DF2 met our marks for enthalpies and temperatures, but missed our mark for changes between like compounds. They're mostly halides, carbonyls, cyclopentadienyls and β-diketonates, with no amide or alkoxide. Some vibrations, single points and gases' shapes were redone after its first scores.", "On 69 measured crystals the enthalpy's mean error was 13% in rev-vdW-DF2, 13% in r²SCAN-D4, 19% in r²SCAN+rVV10 and 11% in PBE0-D4, with biases of +8%, +3%, +17% and +3%. Part of that is the measurements', as two of one compound differ by 13% on average, in the 39 that have several. In rev-vdW-DF2 the change between 92 like pairs was off by 14 kJ/mol (81% of its mean size), with the right sign in 40 of the 53 changes of 10 kJ/mol or more.", "On 29, the kelvins at which a measured pressure is reached were off by 8%, 12%, 8% and 12%, in that order of methods, and the pressures by a mean 1.0, 1.6, 1.0 and 1.7 powers of ten. For the 16 metal-organics, hypothetical packings included, log10 of the calculated pressure over the measured one averaged +1.2, +1.9, +0.1 and +2.4, and 9 M(acac)3's entropies of sublimation were 12 to 20% too high, which r²SCAN+rVV10's high enthalpies offset.", "Hypothetical packings were off by 24% in 25 enthalpies and 15% in 6 temperatures, in rev-vdW-DF2. The worst temperature, ZrBr4's, was off by -44%.", "A second DFT program, our DFT code, repeated 44 early crystals' static energies on the same structures. It differed by a mean 1.5% in r²SCAN+rVV10, but was always lower in rev-vdW-DF2: by 4 to 7% for compounds with carbon, and by up to 18% for halides.", "In small crystals, 680 eV (six tested) or finer grids (five) moved the static energies by 0.6% at most. Another 3 Å on the least vacuum and the mesh's least repeat (eleven) moved them by up to 0.3%, or 2% in SbI3. A larger cell for the vibrations moved six crystals' entropies by up to 1.6%, and their lowest optical modes by up to 7%, but in 39 whose first cell had forces of over 0.04 eV/Å it moved the entropy by up to 6%, and in 17 of those a low mode by 10 to 58%. ", "For a random 30 early molecules of over 35 atoms, a longer search of the gas's shapes, from another seed, gained at most 0.6 kJ/mol (0.3% of the static energy). "], "spin": {"net_unpaired_electrons": "3", "about": "The lowest that was found in r²SCAN, for the molecule in its starting shape. It's held in both phases, with the crystal's molecules parallel.", "others_in_kJ_per_mol_above_it": {"1": 78, "5": 396}}, "sublimation": [{"change": "Co(C10H16BN4)2, crystal → Co(C10H16BN4)2, gas", "static_energy_kJ_per_mol": {"rev-vdW-DF2": 174.6, "r²SCAN-D4": 159.3, "r²SCAN+rVV10": 181.1, "PBE0-D4": 151.6, "range": "29.5 kJ/mol, 18% of their mean size"}, "enthalpy_at_298_K_kJ_per_mol_guessed_as_2RT_less": {"rev-vdW-DF2": 169.7, "r²SCAN-D4": 154.4, "r²SCAN+rVV10": 176.2, "PBE0-D4": 146.7, "range": "29.5 kJ/mol, 18% of their mean size"}}], "parts_of_the_first_static_energy_kJ_per_mol": {"parting_the_rigid_molecules_in_rev-vdW-DF2": 179.2, "their_relaxing_in_the_gas_in_rev-vdW-DF2": -4.6, "the_D4_term_of_r²SCAN-D4": 104.6, "the_D4_term_of_PBE0-D4": 169.0}, "in_rev-vdW-DF2": {"mean_bonds_Å": {"measured": {"Co–N": 1.992}, "relaxed_crystal": {"Co–N": 1.964}, "gas": {"Co–N": 1.96}}, "crystal": {"density_g_per_cm3": 1.373, "short_contacts_between_molecules_Å": {"B···H": 2.77, "H···H": 2.16, "C···H": 2.75, "Co···C": 4.1}, "space_group": "P2_1/c", "hall_symbol": "-P 2ybc", "cell_Å_and_degrees": [8.309, 13.837, 19.589, 90.0, 92.477, 90.0], "fractional_sites": "Co 0.6278 0.1989 0.7070; N 0.6680 0.1511 0.8514; N 0.8837 0.2604 0.8043; N 0.5785 0.1406 0.5656; N 0.3731 0.2587 0.6096; N 0.5611 0.1524 0.7958; N 0.8111 0.2779 0.7412; N 0.6885 0.1412 0.6202; N 0.4529 0.2819 0.6700; C 0.4260 0.1156 0.8888; C 0.9938 0.3938 0.7631; C 0.8172 0.1026 0.5257; C 0.2795 0.4010 0.6433; C 0.5885 0.1288 0.9082; C 0.9955 0.3301 0.8184; C 0.6541 0.1176 0.5079; C 0.2665 0.3300 0.5926; C 0.4130 0.1318 0.8182; C 0.8770 0.3588 0.7158; C 0.8345 0.1190 0.5962; C 0.3967 0.3680 0.6913; C 0.6680 0.1210 0.9777; C 0.1021 0.3316 0.8815; C 0.5702 0.1123 0.4391; C 0.1542 0.3258 0.5313; C 0.2668 0.1303 0.7715; C 0.8249 0.3971 0.6471; C 0.9833 0.1182 0.6414; C 0.4528 0.4109 0.7581; B 0.8509 0.1632 0.8408; B 0.3971 0.1565 0.5780; H 0.3298 0.0957 0.9219; H 0.0695 0.4571 0.7577; H 0.9109 0.0816 0.4916; H 0.2109 0.4677 0.6457; H 0.9245 0.1605 0.8956; H 0.8917 0.0973 0.8032; H 0.3576 0.0960 0.6197; H 0.3192 0.1499 0.5245; H 0.7516 0.0590 0.9812; H 0.5762 0.1112 0.0160; H 0.7381 0.1864 0.9909; H 0.0361 0.3122 0.9269; H 0.1548 0.4040 0.8891; H 0.2025 0.2797 0.8781; H 0.6587 0.0983 0.4001; H 0.4797 0.0540 0.4363; H 0.5074 0.1806 0.4264; H 0.1026 0.3977 0.5205; H 0.0530 0.2757 0.5389; H 0.2152 0.3003 0.4861; H 0.2322 0.2040 0.7548; H 0.1645 0.0989 0.7974; H 0.2872 0.0883 0.7249; H 0.8219 0.3389 0.6087; H 0.9087 0.4535 0.6312; H 0.7029 0.4287 0.6470; H 0.0433 0.1895 0.6423; H 0.0709 0.0653 0.6235; H 0.9558 0.1012 0.6945; H 0.4305 0.3606 0.8004; H 0.3890 0.4789 0.7674; H 0.5832 0.4263 0.7602"}, "gas": {"Co(C10H16BN4)2": {"search": "The learned potential OrbMol-v2 relaxed 16 shaken starts, with any groups turned, and no other isomer tried. DFT relaxed the shape that it has in the crystal's start, and the potential's lowest. They ended within 0.3 kJ/mol.", "ligand_atoms_at_bonding_distance": "Co has 4 N", "dipole_D_in_r²SCAN": 3.15, "structure_Å": "Co 0.210 0.190 0.329; N -0.343 -1.577 2.523; N -2.384 -0.663 1.318; N 1.364 2.502 -0.922; N 1.956 0.275 -1.989; N 0.660 -1.118 1.705; N -1.729 -0.144 0.235; N 0.423 2.101 -0.004; N 1.033 -0.487 -1.327; C 1.359 -2.998 2.699; C -3.872 -0.454 -0.322; C -0.017 4.215 -0.593; C 1.636 -1.573 -3.186; C 0.060 -2.715 3.132; C -3.686 -0.860 1.004; C 1.113 3.779 -1.292; C 2.337 -0.364 -3.121; C 1.701 -1.979 1.802; C -2.621 -0.011 -0.771; C -0.425 3.137 0.200; C 0.828 -1.614 -2.042; C -0.792 -3.469 4.097; C -4.684 -1.401 1.972; C 1.955 4.524 -2.272; C 3.349 0.190 -4.067; C 2.956 -1.795 1.017; C -2.225 0.545 -2.100; C -1.591 3.033 1.125; C -0.121 -2.672 -1.581; B -1.645 -0.746 2.691; B 2.532 1.551 -1.299; H 1.977 -3.837 3.004; H -4.801 -0.479 -0.885; H -0.478 5.197 -0.652; H 1.709 -2.325 -3.967; H -2.366 -1.284 3.499; H -1.331 0.386 3.027; H 3.091 1.210 -0.266; H 3.281 2.113 -2.063; H -1.026 -2.863 4.986; H -0.267 -4.377 4.423; H -1.751 -3.763 3.645; H -4.367 -2.373 2.378; H -5.652 -1.532 1.471; H -4.825 -0.724 2.829; H 1.529 5.521 -2.442; H 2.987 4.642 -1.909; H 2.011 3.999 -3.238; H 3.442 -0.472 -4.938; H 4.338 0.283 -3.593; H 3.066 1.194 -4.420; H 2.875 -2.252 0.016; H 3.802 -2.268 1.536; H 3.184 -0.729 0.868; H -1.668 1.490 -1.986; H -3.117 0.740 -2.710; H -1.573 -0.146 -2.658; H -1.862 4.027 1.507; H -1.370 2.374 1.977; H -2.474 2.615 0.613; H 0.065 -2.943 -0.529; H -0.009 -3.575 -2.196; H -1.170 -2.341 -1.646"}}}, "run_times": ["r²SCAN single point on a molecule, to choose its spin, in VASP, 3 runs (63 atoms): 262 to 865 s each on 16 vCPUs (AMD EPYC, Intel Xeon).", "rev-vdW-DF2 relaxation of a crystal and its cell in VASP (252 atoms): 8,749 s on 32 vCPUs (Intel Xeon).", "single points on a crystal, up to r²SCAN+rVV10, in VASP (252 atoms): 1,335 s on 32 vCPUs (Intel Xeon).", "single points on a crystal, up to PBE0, in VASP (252 atoms): 24,578 s on 32 vCPUs (AMD EPYC).", "rev-vdW-DF2 single point on a molecule in its crystal's shape, in VASP (63 atoms): 5,034 s on 16 vCPUs (AMD EPYC).", "a search of a molecule's shapes, with the learned potential OrbMol-v2 (63 atoms): 186 s on 8 vCPUs (AMD EPYC).", "rev-vdW-DF2 relaxation of a molecule in VASP, 2 runs (63 atoms): 2,550 to 2,597 s each on 16 vCPUs (AMD EPYC, Intel Xeon).", "single points on a molecule, up to r²SCAN+rVV10, in VASP (63 atoms): 3,895 s on 16 vCPUs (Intel Xeon).", "single points on a molecule, up to PBE0, in VASP (63 atoms): 6,116 s on 16 vCPUs (Intel Xeon)."]}